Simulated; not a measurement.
{"formula": "Ba2SrGe2", "space_group": "C2/c", "property": "optical response and colour of a metal", "method": {"name": "r²SCAN", "program": "dft", "known_error": "In our tests on 21 metals, its reflectance near 633 nm missed the measured one by 4 percentage points in the median, but by 19 to 28 in copper, TiN and AuAl₂, and in an earlier test by 38 in VN."}, "notes": ["The spectrum is that of independent particles, without local fields or spin–orbit coupling. The free electrons' damping isn't calculated, but taken as 0.1 eV. The transitions between bands are smeared by 0.1 eV, and their lifetimes, which would smooth peaks and dips, are left out.", "A reflectance is a flat surface's at normal incidence, and the colour is that of its mirror reflection in daylight. They and ε are means over polarisations. The film is free-standing and has that mean ε, and the sunlight is AM1.5G. The sphere is far smaller than the wavelength, and a value for a range is a mean over photon energy."], "caution": "The crystal's structure or ground state is in some doubt; see the notes after the results.", "values": {"unscreened_plasma_energy_of_free_electrons_eV": null, "polarisation_of_plasmon_and_onset": "none, as they are those of the mean ε", "lowest_plasmon_eV": null, "interband_onset_eV": null, "reflectance_percent": {"450 nm": 49, "550 nm": 41, "633 nm": 40, "650 nm": 40}, "permittivity_at_633_nm": {"ε1": 10, "ε2": 12}, "interband_ε2": {"0.5 eV": 8.0, "0.75 eV": 10, "1 eV": 9.7, "1.25 eV": 10, "1.5 eV": 9.3, "2 eV": 12, "3 eV": 12, "5 eV": 4.0}, "colour_CIELAB": {"L*": 71, "a*": 0, "b*": -8, "C*": 8}, "sunlight_absorbed_by_an_opaque_piece_percent": 59, "daylight_through_a_10_nm_film_percent": 31, "width_of_hyperbolic_range_eV": 0.0, "absorption_of_a_small_sphere_in_water_um2_per_um3": {"400 to 700 nm": 14, "700 to 1350 nm": 4.3}, "mean_interband_ε2_from_800_to_2500_nm": 10}, "structure": {"cell": {"a": 12.348, "b": 7.148, "c": 8.596, "beta": 100.92}, "sites": [["Ba", "8f", 0.1573, 0.1209, 0.1472], ["Sr", "4e", 0, 0.5611, 0.25], ["Ge", "8f", 0.1574, 0.3271, 0.5167]], "relaxed_in": "r²SCAN", "starting_structure": "a calculated one from the Alexandria database"}, "ground_state": {"method": "r²SCAN", "program": "dft", "energy_above_hull_meV_per_atom": 65, "magnetic_order": "none"}, "notes_on_the_results": {"notes": ["In this method it is a semimetal, whose few free carriers depend on how the Fermi level is smeared. Their plasma energy comes out about 0.4 eV (0.5 at 33° from c, 0.4 along b and 0.4 at 22° from a), which is too rough to count as a value, and the plasmon gets none either.", "Up to 8 eV, the mean ε₂ of the transitions between bands has local peaks of 12 at 0.7 eV and 17 at 2.6 eV. It is already over 1 at 0.3 eV, the lowest energy that is looked at, so no onset is given.", "At 633 nm, depending on the polarisation, the reflectance runs from 35 to 45%, a contrast of 10 points.", "The absorption of a small sphere of it in water has no strong, clear peak between 0.5 and 5 eV, but rises to 89 μm² per μm³ by 5 eV. The sphere's plasmon needs ε₁ near −3.5 and a small ε₂.", "From 2.56 eV to 3.06 eV, ε₁ is negative for one polarisation and positive for another, and that is the widest of several such stretches. But to count as hyperbolic it has to be larger in size than ε₂ in both, and no such range is 0.05 eV wide. Within that stretch it comes nearest at 2.75 eV, where ε is −3.3 + 15i nearly perpendicular to the bc plane and 4.0 + 19i along b.", "The remaining notes are on the crystal's structure and ground state.", "The ground state's bands, in r²SCAN, touch or overlap only slightly, and that functional can close a real gap."]}, "run_times": {"this_property": ["r²SCAN single point with independent-particle optics (10 atoms, 180 k-points, 186 bands, k·p interpolation between the k-points): 63 s on 16 vCPUs (AMD EPYC)."]}}